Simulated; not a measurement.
{"formula": "C10H4I2O3", "space_group": "P-1", "property": "electric field gradients and quadrupole couplings", "method": {"name": "r²SCAN+rVV10", "program": "dft", "known_error": "In our tests on 74 crystals, 83 quadrupole couplings of various elements lay typically 10% from the measured ones, and within 25% four times in five, though small ones can be far off."}, "notes": ["The gradients are for atoms at rest. Vzz is the tensor's principal value of largest size. A coupling is the size of eQVzz/h, for the isotope's tabulated quadrupole moment Q (Stone, IAEA, INDC(NDS)-0833, 2021). A site's number counts its element's sites in the structure's order.", "Spin–orbit coupling is left out, which can move the gradients at and beside I. In our tests it moved some heavy elements' by next to nothing, and Bi's in Bi₂Se₃ by over half.", "Our tests had no ²H. Where water or a CH₃, NH₃ or NH₄ group turns, a measured coupling is an average, and can be far smaller.", "The remaining notes are on the crystal's structure and ground state.", "In a crystal of molecules, the gap in r²SCAN+rVV10 was typically 35 to 45% narrower than by G₀W₀ in our tests."], "structure": {"cell": {"a": 7.116, "b": 8.68, "c": 9.678, "alpha": 64.24, "beta": 76.49, "gamma": 69.02}, "sites": [["C", "2i", 0.0087, 0.2919, 0.3738], ["C", "2i", 0.0175, 0.5374, 0.7315], ["C", "2i", 0.1032, 0.4966, 0.1192], ["C", "2i", 0.1575, 0.3882, 0.6941], ["C", "2i", 0.2169, 0.622, 0.4376], ["C", "2i", 0.258, 0.4416, 0.5361], ["C", "2i", 0.3091, 0.6748, 0.2869], ["C", "2i", 0.3923, 0.3121, 0.4826], ["C", "2i", 0.4417, 0.5449, 0.2344], ["C", "2i", 0.4806, 0.3643, 0.3328], ["H", "2i", 0.1116, 0.1765, 0.3512], ["H", "2i", 0.0855, 0.6396, 0.0477], ["H", "2i", 0.4218, 0.1732, 0.5612], ["H", "2i", 0.4839, 0.4158, 0.8818], ["O", "2i", 0.0852, 0.7535, 0.4847], ["O", "2i", 0.1894, 0.2309, 0.784], ["O", "2i", 0.2151, 0.3799, 0.0745], ["I", "2i", 0.2537, 0.9435, 0.1416], ["I", "2i", 0.3311, 0.8324, 0.7495]], "relaxed_in": "r²SCAN+rVV10", "starting_structure": "a measured one from the Crystallography Open Database"}, "values": {"sites": {"C1": {"Vzz_1e21_V_per_m2": -4.73, "asymmetry": 0.27}, "C2": {"Vzz_1e21_V_per_m2": 1.38, "asymmetry": 0.1}, "C3": {"Vzz_1e21_V_per_m2": 5.14, "asymmetry": 0.29}, "C4": {"Vzz_1e21_V_per_m2": 4.0, "asymmetry": 0.15}, "C5": {"Vzz_1e21_V_per_m2": -3.31, "asymmetry": 0.72}, "C6": {"Vzz_1e21_V_per_m2": 2.07, "asymmetry": 0.31}, "C7": {"Vzz_1e21_V_per_m2": -2.36, "asymmetry": 0.09}, "C8": {"Vzz_1e21_V_per_m2": 2.91, "asymmetry": 0.3}, "C9": {"Vzz_1e21_V_per_m2": 2.9, "asymmetry": 0.44}, "C10": {"Vzz_1e21_V_per_m2": -2.83, "asymmetry": 0.13}, "H1": {"Vzz_1e21_V_per_m2": 2.7, "asymmetry": 0.07, "isotope": "2H", "quadrupole_coupling_size_MHz": 0.187, "highest_NQR_line_MHz": 0.143}, "H2": {"Vzz_1e21_V_per_m2": 2.46, "asymmetry": 0.02, "isotope": "2H", "quadrupole_coupling_size_MHz": 0.17, "highest_NQR_line_MHz": 0.129}, "H3": {"Vzz_1e21_V_per_m2": 2.79, "asymmetry": 0.05, "isotope": "2H", "quadrupole_coupling_size_MHz": 0.193, "highest_NQR_line_MHz": 0.147}, "H4": {"Vzz_1e21_V_per_m2": 2.67, "asymmetry": 0.08, "isotope": "2H", "quadrupole_coupling_size_MHz": 0.185, "highest_NQR_line_MHz": 0.142}, "O1": {"Vzz_1e21_V_per_m2": 14.9, "asymmetry": 0.06, "isotope": "17O", "quadrupole_coupling_size_MHz": 9.21, "highest_NQR_line_MHz": 2.76}, "O2": {"Vzz_1e21_V_per_m2": -16.6, "asymmetry": 0.05, "isotope": "17O", "quadrupole_coupling_size_MHz": 10.3, "highest_NQR_line_MHz": 3.08}, "O3": {"Vzz_1e21_V_per_m2": -17.7, "asymmetry": 0.28, "isotope": "17O", "quadrupole_coupling_size_MHz": 10.9, "highest_NQR_line_MHz": 3.23}, "I1": {"Vzz_1e21_V_per_m2": 121, "asymmetry": 0.13, "Vzz_axis": "towards a neighbouring C", "isotope": "127I", "quadrupole_coupling_size_MHz": 2015, "highest_NQR_line_MHz": 602}, "I2": {"Vzz_1e21_V_per_m2": 113, "asymmetry": 0.06, "Vzz_axis": "towards a neighbouring C", "isotope": "127I", "quadrupole_coupling_size_MHz": 1873, "highest_NQR_line_MHz": 561}}}, "ground_state": {"method": "r²SCAN+rVV10", "program": "dft", "energy_above_hull_meV_per_atom": 328, "magnetic_order": "none"}, "notes_on_the_results": {"notes": ["By Löwdin's projections, I1's p orbital along the axis of Vzz holds 1.02 electrons, and the two across it 1.92 each on average; I2's p orbital along the axis of Vzz holds 1.07 electrons, and the two across it 1.93 each on average. These counts move charge from anions to cations, so they compare only between sites with like neighbours, and to about 0.03 electron. In our tests such counts followed large changes of a gradient, but not always those of about 10%."]}, "run_times": {"this_property": ["r²SCAN+rVV10 single point with electric field gradients (38 atoms, 80 k-points): 15 s on 16 vCPUs (AMD EPYC).", "r²SCAN+rVV10 single point (38 atoms, 80 k-points): 33 s on 16 vCPUs (Intel Xeon).", "Together these used 13 vCPU-minutes."]}}